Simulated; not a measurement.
{"material": "amorphous Ti₆₉Pb₁₈Si₁₃ oxide", "family": "optical oxide films and glasses", "design": {"base": "Ti", "second": "Si", "second_percent": 13, "third": "Pb", "third_percent": 18, "fourth": null, "fourth_percent": 0}, "nominal_atomic_percent": {"O": 64.54, "Pb": 6.38, "Si": 4.61, "Ti": 24.47}, "method": "One cell of this glass, which learned potentials quenched from the melt and DFT then relaxed. One cell's values scatter about the glass's. Springs kept the hot anions from pairing. So fast a quench leaves more disorder than a real glass has, and the composition may really crystallise or unmix. VASP then calculated the cells in r²SCAN+rVV10 at one k-point, without spin. A cell counts as relaxed if no force is over 0.15 eV/Å. A learned potential proposes how the ions follow a strain or a field, and directions in which it slides are pinned. That can leave one cell's modulus a fifth too high. The moduli are Voigt's averages, an upper bound. Neighbours are counted within 1.32 times the cation's usual distance to its three nearest anions, and their means are over the cations. The mean bond length averages each kind of bond's median. The formation energy is from the elements' crystals and molecules, whose runs had their own cutoff and k-meshes, with no correction. The electrons' responses are plain r²SCAN's. The spectrum is of independent electrons on a finer mesh, with the empty bands raised by HSE06's shift. Tauc's line is fitted where α is 30,000 to 200,000 per cm, and no gap is given where it ends well below the cells' lowest transitions. The index is at 633 nm, from ε∞ in a finite field, with that spectrum's dispersion.", "check_against_measurements": {"summary": "Against measurements on dense films and bulk glasses of oxides and oxynitrides, this method's mean error, and its root-mean-square error in a change, were: density 1% low and 5% (45 cases); Young's modulus 18% low and 21% (29 cases); index 1% high and 3% (34 cases); dielectric constant κ 3% low and 37% (76 cases); Tauc gap 13% low and 23% (31 cases, and 1 with no value). Over amorphous materials of all sorts, they were 1% high and 2% for 50 bond lengths, and 1% high and 13% for 53 coordination numbers. No formation energy or thermal conductivity was compared.", "properties": {"density": {"bar": "met", "least_change_taken_as_resolved": "12%"}, "Young's modulus": {"bar": "missed, with an error in a change of 21% (23% among films), against a bar of 11% and 64% for predicting no change", "least_change_taken_as_resolved": "26%"}, "refractive index": {"bar": "missed, with an error in a change of 4.1% among films, against a bar of 3.5% and 19% for predicting no change", "least_change_taken_as_resolved": "7%"}, "dielectric constant κ": {"bar": "missed, with an error in a change of 37% (45% among films), against a bar of 15% and 90% for predicting no change", "least_change_taken_as_resolved": "57%"}, "Tauc gap": {"bar": "missed, with an error in a change of 23%, against a bar of 9% and 39% for predicting no change", "least_change_taken_as_resolved": "26%"}, "mean bond length": {"bar": "missed, with an error in a change of 2.7% among films, against a bar of 2% and 22% for predicting no change", "least_change_taken_as_resolved": "4%"}, "mean coordination number": {"bar": "missed, with an error in a change of 13% (15% among films), against a bar of 10% and 69% for predicting no change", "least_change_taken_as_resolved": "17%"}}}, "atoms_in_the_cell": {"O": 65, "Pb": 7, "Si": 4, "Ti": 25}, "density_g_per_cm3": 4.643, "youngs_modulus_gpa": 60.426, "mean_coordination": 5.417, "mean_bond_length_angstrom": 2.045, "formation_energy_ev_per_atom": -2.974, "static_dielectric_constant": 23.136, "refractive_index": 2.232, "tauc_gap_ev": 3.904, "bulk_modulus_gpa": 42.479, "shear_modulus_gpa": 23.923, "electronic_dielectric_constant": 4.704, "hse06_gap_between_levels_at_gamma_ev": 3.723, "failures": [], "structure_from_the_learned_potential": {"cubic_cell_side_angstrom": 11.106, "positions_angstrom": {"O": [[5.242, 1.394, 6.961], [1.347, 5.165, 2.876], [9.987, 7.948, 1.036], [8.687, 8.368, 8.348], [8.516, 7.54, 5.658], [0.019, 3.673, 7.513], [3.464, 6.356, 1.443], [0.861, 6.256, 5.404], [11.026, 8.803, 9.774], [7.798, 1.369, 0.054], [10.234, 9.529, 6.714], [4.185, 3.192, 9.929], [1.629, 3.857, 9.713], [8.627, 5.302, 1.263], [1.905, 9.194, 5.046], [3.971, 8.934, 8.226], [0.582, 3.206, 4.858], [3.124, 10.911, 2.998], [9.723, 5.986, 3.626], [6.193, 9.167, 4.038], [7.589, 4.768, 3.702], [6.75, 10.013, 6.851], [7.212, 2.671, 2.273], [5.297, 4.333, 7.519], [4.173, 6.01, 8.892], [4.909, 8.589, 1.977], [6.131, 1.069, 4.078], [2.516, 1.306, 11.077], [2.782, 1.152, 5.395], [1.475, 8.141, 7.459], [4.557, 10.255, 5.756], [1.397, 7.685, 1.789], [8.325, 10.341, 5.045], [6.215, 6.12, 5.492], [9.605, 4.609, 5.692], [7.314, 3.048, 5.71], [3.219, 9.877, 0.398], [7.824, 6.471, 10.179], [1.115, 1.661, 2.349], [5.053, 3.808, 3.93], [1.861, 5.738, 8.182], [7.355, 7.715, 2.246], [9.425, 4.538, 9.119], [6.516, 7.223, 8.086], [9.616, 1.882, 6.825], [9.689, 0.552, 2.578], [7.649, 2.76, 8.374], [1.357, 1.151, 7.559], [6.138, 10.087, 9.264], [7.795, 8.805, 11.019], [7.896, 5.243, 7.206], [6.963, 10.427, 1.852], [11.099, 0.744, 4.866], [3.144, 3.423, 1.278], [0.683, 10.336, 1.024], [0.245, 6.001, 10.635], [5.025, 1.587, 0.799], [3.744, 6.932, 6.531], [2.976, 3.333, 7.261], [2.339, 7.742, 10.254], [9.934, 3.542, 2.912], [5.192, 7.822, 10.582], [10.392, 6.543, 8.037], [3.729, 0.413, 8.52], [2.973, 6.922, 3.929]], "Pb": [[7.553, 3.657, 10.521], [5.319, 6.111, 3.287], [0.912, 3.719, 0.837], [1.948, 10.594, 9.494], [2.881, 2.981, 3.633], [10.391, 9.809, 4.11], [9.444, 10.602, 0.422]], "Si": [[2.241, 6.507, 2.516], [3.756, 2.393, 0.177], [6.384, 9.032, 2.435], [8.935, 4.823, 2.756]], "Ti": [[2.173, 0.02, 1.391], [10.718, 1.783, 3.337], [10.798, 8.348, 8.046], [0.227, 1.959, 6.376], [2.22, 7.458, 5.615], [6.296, 2.839, 7.188], [3.233, 4.346, 8.775], [3.084, 10.561, 4.741], [3.814, 8.116, 0.566], [5.044, 10.347, 7.835], [8.416, 9.144, 6.537], [6.567, 2.91, 3.981], [8.118, 5.799, 5.344], [0.35, 4.953, 8.867], [8.401, 7.223, 0.784], [2.948, 7.393, 8.546], [6.446, 10.64, 5.035], [3.196, 1.574, 7.144], [6.657, 8.409, 9.672], [6.693, 1.138, 1.407], [11.1, 4.962, 4.51], [9.195, 3.62, 7.377], [5.377, 6.148, 7.151], [0.521, 7.645, 0.101], [8.521, 6.422, 8.505]]}}, "structure_relaxed_by_dft": {"cubic_cell_side_angstrom": 11.076, "positions_angstrom": {"O": [[5.215, 1.379, 6.948], [1.323, 5.135, 2.871], [9.968, 7.965, 1.067], [8.663, 8.372, 8.331], [8.528, 7.525, 5.677], [0.014, 3.661, 7.468], [3.442, 6.321, 1.421], [0.839, 6.232, 5.394], [10.983, 8.781, 9.759], [7.787, 1.382, 0.064], [10.238, 9.521, 6.699], [4.17, 3.179, 9.869], [1.615, 3.846, 9.666], [8.591, 5.296, 1.252], [1.901, 9.148, 5.002], [4.015, 8.886, 8.212], [0.588, 3.181, 4.841], [3.166, 10.921, 3.001], [9.68, 5.976, 3.62], [6.192, 9.124, 4.061], [7.562, 4.742, 3.702], [6.772, 10.026, 6.846], [7.194, 2.683, 2.259], [5.236, 4.325, 7.458], [4.186, 6.001, 8.88], [4.855, 8.532, 2.041], [6.133, 1.056, 4.058], [2.506, 1.31, 11.052], [2.744, 1.113, 5.401], [1.491, 8.132, 7.446], [4.556, 10.208, 5.758], [1.391, 7.668, 1.82], [8.332, 10.318, 5.011], [6.203, 6.138, 5.453], [9.563, 4.588, 5.675], [7.308, 3.034, 5.725], [3.252, 9.862, 0.413], [7.83, 6.48, 10.147], [1.112, 1.634, 2.35], [5.042, 3.765, 3.969], [1.867, 5.724, 8.158], [7.328, 7.703, 2.228], [9.4, 4.524, 9.082], [6.511, 7.221, 8.065], [9.57, 1.86, 6.804], [9.648, 0.529, 2.532], [7.609, 2.762, 8.371], [1.318, 1.134, 7.562], [6.141, 10.101, 9.254], [7.823, 8.82, 10.974], [7.841, 5.226, 7.184], [6.899, 10.393, 1.842], [11.052, 0.719, 4.834], [3.125, 3.443, 1.262], [0.707, 10.292, 1.031], [0.243, 5.996, 10.625], [5.015, 1.611, 0.788], [3.732, 6.891, 6.516], [2.94, 3.316, 7.208], [2.342, 7.745, 10.242], [9.902, 3.532, 2.919], [5.214, 7.816, 10.579], [10.355, 6.532, 7.994], [3.703, 0.387, 8.506], [2.976, 6.858, 3.93]], "Pb": [[7.49, 3.681, 10.525], [5.294, 6.063, 3.234], [0.881, 3.701, 0.824], [1.921, 10.537, 9.499], [2.862, 2.938, 3.638], [10.366, 9.744, 4.011], [9.432, 10.601, 0.324]], "Si": [[2.233, 6.47, 2.513], [3.739, 2.407, 0.165], [6.341, 9.004, 2.45], [8.898, 4.806, 2.743]], "Ti": [[2.193, 0.025, 1.398], [10.674, 1.75, 3.317], [10.782, 8.326, 8.022], [0.213, 1.94, 6.35], [2.211, 7.418, 5.606], [6.26, 2.826, 7.179], [3.235, 4.353, 8.71], [3.093, 10.508, 4.733], [3.812, 8.091, 0.572], [5.042, 10.339, 7.811], [8.43, 9.154, 6.528], [6.561, 2.894, 3.985], [8.095, 5.802, 5.322], [0.334, 4.922, 8.825], [8.391, 7.227, 0.778], [2.955, 7.378, 8.534], [6.456, 10.607, 5.031], [3.149, 1.552, 7.144], [6.656, 8.423, 9.637], [6.673, 1.139, 1.407], [11.064, 4.933, 4.49], [9.142, 3.597, 7.346], [5.381, 6.138, 7.119], [0.52, 7.635, 0.124], [8.482, 6.428, 8.46]]}}, "run_times": ["melt and quench on the learned potential PET-MAD-S 1.6 (with VASP's single points, to correct its pressure), 6 runs (99 to 101 atoms): 6,029 to 6,378 s each on 4 vCPUs (AMD EPYC).", "r²SCAN+rVV10 relaxation in VASP, 6 runs (99 to 101 atoms): 450 to 2,088 s each on 16 vCPUs (AMD EPYC, Intel Xeon).", "r²SCAN response to a field in VASP, 4 runs (99 to 101 atoms): 1,035 to 2,300 s each on 16 vCPUs (AMD EPYC, Intel Xeon).", "r²SCAN response to a field in VASP (again, by damped steps, as the Born charges had missed their sum rule), 3 runs (99 to 101 atoms): 1,893 to 3,087 s each on 16 vCPUs (AMD EPYC, Intel Xeon).", "r²SCAN+rVV10 force constants in VASP, 4 runs (99 to 101 atoms): 722 to 1,254 s each on 16 vCPUs (AMD EPYC).", "r²SCAN+rVV10 elastic constants in VASP, 6 runs (99 to 101 atoms): 1,809 to 3,287 s each on 16 vCPUs (AMD EPYC).", "HSE06 levels in VASP, 4 runs (99 to 101 atoms): 219 to 478 s each on 16 vCPUs (AMD EPYC).", "r²SCAN optical spectrum in VASP, 4 runs (99 to 101 atoms): 820 to 1,565 s each on 16 vCPUs (AMD EPYC)."]}